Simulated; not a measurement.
{"formula": "RhPb", "space_group": "P6/mmm", "property": "relaxed structure and ground state", "method": {"name": "r²SCAN", "program": "dft", "spin_orbit_shift_from": {"band gap": "r²SCAN+SOC", "formation energy": "r²SCAN+SOC"}, "in_general": "The crystal is relaxed with density functional theory in a plane-wave PAW code, using r²SCAN, a meta-GGA functional, with spin. DFT starts from a learned potential's guess (PET-MAD or PET-OMat) where that lies near the starting structure, and from the starting structure too where the guess goes far. A few collinear magnetic orders are tried wherever a moment survives, and the relaxation keeps the starting symmetry unless such an order lowers it. All this is at 0 K, for perfectly ordered crystals, without zero-point energy, spin–orbit coupling, a Hubbard U or long-range dispersion forces."}, "values": {"volume_Å3_per_atom": 20.95, "density_g_per_cm3": 12.29, "formation_energy_eV_per_atom": -0.147, "cohesive_energy_eV_per_atom": 4.28, "band_gap_eV": 0.0, "formation_energy_with_spin_orbit_eV_per_atom": -0.116, "band_gap_with_spin_orbit_eV": 0.0, "magnetic_order": "none"}, "structure": {"cell": {"a": 5.705, "c": 4.458}, "sites": [["Rh", "3f", 0.5, 0, 0], ["Pb", "1a", 0, 0, 0], ["Pb", "2d", "1/3", "2/3", 0.5]], "relaxed_in": "r²SCAN", "starting_structure": "a measured one from the Crystallography Open Database", "before_relaxation": {"space_group": "P6/mmm", "cell": {"a": 5.678, "c": 4.428}, "sites": [["Rh", "3f", 0.5, 0, 0], ["Pb", "1a", 0, 0, 0], ["Pb", "2d", "1/3", "2/3", 0.5]]}}, "measured": ["Measured at an unlisted temperature: a = 5.678 Å and c = 4.428 Å (Zeitschrift für Metallkunde 63, 751, 1972; COD 1537877). The relaxed volume is 1.6% larger."], "notes_on_the_results": {"notes": ["Relaxed RhPb: space group P6/mmm, 6 atoms in the primitive cell, 20.95 Å³ per atom, 12.29 g/cm³", "Neighbours: Rh has 6 Pb (4 at 2.77 and 2 at 2.85 Å) and 4 Rh at 2.85 Å. Pb1 has 6 Rh at 2.85 Å. Pb2 has 6 Rh at 2.77 Å and 3 Pb at 3.29 Å.", "Formation energy: −0.147 eV per atom, from fcc Rh (space group Fm-3m) and fcc Pb (space group Fm-3m).", "Magnetism: no moments. No lower state came from starting with parallel spins.", "Band gap (r²SCAN): none, so it is a metal. The density of states at the Fermi level, averaged over about 0.1 eV, is 0.32 per eV per atom.", "In r²SCAN it is a metal with spin–orbit coupling and without it. The coupling raises the density of states at the Fermi level by 0.04 per eV per atom, to 0.36.", "In r²SCAN the coupling raises the formation energy by 0.031 eV per atom, to −0.116."]}, "run_times": {"this_calculation": ["r²SCAN single point, 5 runs (6 atoms): from 6 s (288 k-points, light settings) to 9 s (891 k-points) on 4 vCPUs (AMD EPYC), summing to 39 s.", "r²SCAN relaxation (6 atoms, 441 k-points, 5 steps): 15 s on 4 vCPUs (AMD EPYC).", "r²SCAN relaxation (6 atoms, 891 k-points, 4 steps): 6 s on 16 vCPUs (AMD EPYC).", "r²SCAN single point with band energies (6 atoms, 441 k-points, bands at 166 k-points): 10 s on 4 vCPUs (AMD EPYC).", "r²SCAN single point with density of states (6 atoms, 175 k-points, 1,400-point k-mesh for the density of states): 8 s on 4 vCPUs (AMD EPYC).", "r²SCAN+SOC single point with density of states (6 atoms, 175 k-points, 1,400-point k-mesh for the density of states): 36 s on 16 vCPUs (Intel Xeon).", "Together these used 16 vCPU-minutes."]}}